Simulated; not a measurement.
{"formula": "Ag5(PO4)Se", "space_group": "P4/nmm", "property": "Seebeck coefficient against doping and temperature", "of": {"carriers": "electrons"}, "method": {"name": "Boltzmann equation at a constant relaxation time, on HSE06's bands with spin–orbit coupling, as our own script fitted them to its levels and r²SCAN's", "program": "The DFT code and BoltzTraP2 26.3.1", "known_error": "In our tests on 16 doped crystals with gaps under 1 eV in r²SCAN, it missed 66 measured coefficients by 20 μV/K in the median, and nine in ten by under 70."}, "notes": ["BoltzTraP2 interpolated the bands from 284 k-points that symmetry leaves distinct, and misses further points near the edges by about 1 meV.", "Each mass is that of one parabolic band with as many electrons and the same conductivity or Seebeck coefficient.", "The values without an axis are for grains of all orientations side by side.", "While one sign of carrier conducts, the coefficient depends on how the relaxation time changes with energy, and not on its length. The second set of values has scattering in proportion to the density of states, which in doped crystals missed measurements by more, nearly always falling short, and sometimes had the wrong sign.", "The highest power factor is sought among the dopings of 10¹⁷ to 10²¹ per cm³ that give the coefficient the carriers' own sign, and leave the Fermi level within 0.5 eV of the gap.", "Doping only moves the Fermi level in the static crystal's bands, which is crude at 10²¹ per cm³. Phonon drag and polarons are left out, and whether the crystal can be so doped or so heated isn't calculated.", "The remaining notes are on the crystal's structure and ground state.", "r²SCAN puts Cu's and Ag's filled d levels too high, so such a compound's gap is typically 0.8 to 1.5 eV too narrow, and can close."], "caution": "Some of these results are doubtful; see the notes after them.", "values": {"net_doping_per_cm3": [1e+18, 1e+19, 1e+20, 1e+21], "seebeck_coefficient_microvolt_per_K": {"300 K": [-346, -163, -48, null], "600 K": [-439, -246, -92, null], "900 K": [-496, -301, -131, null]}, "seebeck_coefficient_with_scattering_by_density_of_states_microvolt_per_K": {"300 K": [-294, -120, -22, null], "600 K": [-383, -193, -48, null], "900 K": [-435, -241, -76, null]}, "seebeck_coefficient_by_axis_microvolt_per_K": {"a": {"300 K": [-346, -162, -47, null], "600 K": [-438, -245, -92, null], "900 K": [-495, -300, -131, null]}, "c": {"300 K": [-349, -165, -48, null], "600 K": [-441, -248, -93, null], "900 K": [-497, -302, -130, null]}}, "conductivity_over_relaxation_time_1e18_per_ohm_m_s": {"300 K": [0.084, 0.82, 6.9, null], "600 K": [0.078, 0.77, 6.7, null], "900 K": [0.072, 0.71, 6.4, null]}, "conductivity_over_relaxation_time_by_axis_1e18_per_ohm_m_s": {"a": {"300 K": [0.088, 0.85, 7.1, null], "600 K": [0.081, 0.79, 6.8, null], "900 K": [0.074, 0.73, 6.5, null]}, "c": {"300 K": [0.077, 0.76, 6.6, null], "600 K": [0.073, 0.72, 6.4, null], "900 K": [0.068, 0.67, 6.1, null]}}, "undoped_seebeck_coefficient_microvolt_per_K": {"900 K": -178}, "undoped_seebeck_coefficient_with_scattering_by_density_of_states_microvolt_per_K": {"900 K": -715}, "undoped_seebeck_coefficient_by_axis_microvolt_per_K": {"a": {"900 K": -52}, "c": {"900 K": -578}}, "undoped_conductivity_over_relaxation_time_1e18_per_ohm_m_s": {"900 K": 0.0019}, "undoped_conductivity_over_relaxation_time_by_axis_1e18_per_ohm_m_s": {"a": {"900 K": 0.0021}, "c": {"900 K": 0.0013}}, "undoped_carriers_of_each_sign_per_cm3": {"900 K": 1.7e+16}, "fermi_level_above_the_conduction_band_bottom_eV": {"300 K": [-0.04, 0.04, 0.22, null], "600 K": [-0.13, 0.0, 0.21, null], "900 K": [-0.25, -0.07, 0.18, null]}, "conductivity_mass_in_electron_masses": {"300 K": [0.33, 0.34, 0.41, null], "600 K": [0.36, 0.37, 0.42, null], "900 K": [0.39, 0.4, 0.44, null]}, "seebeck_mass_in_electron_masses": {"300 K": [0.32, 0.32, 0.35, null], "600 K": [0.33, 0.33, 0.35, null], "900 K": [0.34, 0.34, 0.36, null]}, "highest_power_factor_over_relaxation_time_1e10_W_per_m_K2_s": {"300 K": 2.2, "600 K": 6.1, "900 K": 11}, "doping_at_that_power_factor_per_cm3": {"300 K": 1e+19, "600 K": 5e+19, "900 K": 9e+19}, "seebeck_coefficient_at_that_power_factor_microvolt_per_K": {"300 K": -137, "600 K": -135, "900 K": -135}, "gap_of_these_bands_eV": 1.34}, "structure": {"origin_choice": 2, "cell": {"a": 6.872, "c": 7.29}, "sites": [["Ag", "2c", 0.25, 0.25, 0.0308], ["Ag", "8j", 0.032, 0.032, 0.3053], ["P", "2a", 0.75, 0.25, 0], ["O", "8i", 0.25, 0.5656, 0.8775], ["Se", "2c", 0.25, 0.25, 0.5082]], "relaxed_in": "r²SCAN", "starting_structure": "a calculated one from the Materials Project"}, "ground_state": {"method": "r²SCAN", "program": "dft", "energy_above_hull_meV_per_atom": 0, "magnetic_order": "none"}, "notes_on_the_results": {"notes": ["The bands are r²SCAN's, corrected by a fit to HSE06's own levels at 36 k-points. Near the edges the fit misses a point that is left out of it by about 3 meV, on average.", "The bands have a gap of 1.34 eV, against a gap of 0.61 eV in r²SCAN with spin–orbit coupling.", "Within 0.3 eV of their bottom, the conduction bands have minima at Γ (one valley).", "The undoped values hang on the gap, and the coefficient above all on the assumption that electrons and holes have the same relaxation time. At 900 K they hold only for a perfect crystal, since a real one's defects can outnumber so few carriers. At 300 and 600 K the gap is too wide for the sums to give them.", "A null Seebeck coefficient at one doping is where the Fermi level would lie over 0.5 eV beyond the gap, which wasn't calculated."]}, "run_times": {"this_property": ["r²SCAN+SOC single point with band energies, 9 runs (22 atoms, 54 k-points): from 20 s (bands at 6 k-points) to 69 s (bands at 52 k-points) on 16 vCPUs (AMD EPYC), summing to 7.0 min.", "Gaussian-process model of a hybrid's correction to the bands, 3 runs: 2 s each on 4 vCPUs (AMD EPYC), summing to 6 s.", "HSE06+SOC single point with band energies, 5 runs (22 atoms, 3×3×3 k-mesh, bands at 6 k-points, light settings): 3.2 to 4.1 min each on 16 vCPUs (AMD EPYC), summing to 18 min.", "BoltzTraP2, band interpolation and Boltzmann transport (22 atoms, 6 bands, 284 irreducible k-points): 4 s on 4 vCPUs (AMD EPYC).", "BoltzTraP2, band interpolation and search for valleys (22 atoms, 6 bands, 284 irreducible k-points): 3 s on 4 vCPUs (AMD EPYC).", "Together these used 6.7 vCPU-hours."]}}